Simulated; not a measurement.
{"formula": "NiIrP", "space_group": "F-43m", "property": "plasma frequency and Fermi velocity", "method": {"name": "r²SCAN", "program": "The DFT code and BoltzTraP2 26.3.1", "known_error": "In our tests on 28 metals, its plasma frequencies missed the measured ones by 13% in the median and were mostly too high, most of all in the magnets Fe and FeSn, at 1.7 and 2.6 times the measured."}, "notes": ["BoltzTraP2 interpolated the bands from 165 irreducible k-points. The sums over the Fermi surface are at 300 K, without spin–orbit coupling. The plasma frequency is Drude's, unscreened. All electrons are taken to have one mean free path λ, which isn't calculated. Correlations that make electrons heavier are left out."], "structure": {"cell": {"a": 5.387}, "sites": [["Ni", "4a", 0, 0, 0], ["Ir", "4b", 0.5, 0.5, 0.5], ["P", "4c", 0.25, 0.25, 0.25]], "relaxed_in": "r²SCAN", "starting_structure": "a calculated one from the Alexandria database"}, "values": {"plasma_frequency_eV": 6.05, "rms_fermi_velocity_1e5_m_per_s": 6.07, "resistivity_times_mean_free_path_1e-16_ohm_m2": 9.42}, "ground_state": {"method": "r²SCAN", "program": "dft", "energy_above_hull_meV_per_atom": 0, "magnetic_order": "none"}, "notes_on_the_results": {"notes": ["On their own k-mesh, these sums have 0.49 states per eV and atom at the Fermi level."]}, "run_times": {"this_property": ["r²SCAN single point with band energies, 3 runs (3 atoms, 10×10×10 k-mesh): from 6 s (bands at 72 k-points) to 9 s (bands at 165 k-points) on 4 vCPUs (AMD EPYC), summing to 23 s.", "BoltzTraP2, band interpolation and Boltzmann transport, 2 runs (3 atoms, 5 bands): 10 s (72 irreducible k-points) and 11 s (165 irreducible k-points) on 4 vCPUs (Intel Xeon).", "Together these used 2.9 vCPU-minutes."]}}